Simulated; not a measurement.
{"formula": "Rb3NpF8", "space_group": "I4/mmm", "property": "electric field gradients and quadrupole couplings", "method": {"name": "r²SCAN+U (U = 1 eV on Np)", "program": "dft", "known_error": "In our tests on 74 crystals, none a known magnet or with a U, 83 quadrupole couplings lay typically 10% from the measured ones, but small ones can be far off, and in four salts with nearly degenerate d orbitals Fe's Mössbauer splittings were mostly 1.6 to 3 times too large."}, "notes": ["The gradients are for atoms at rest. Vzz is the tensor's principal value of largest size. A coupling is the size of eQVzz/h, for the isotope's tabulated quadrupole moment Q (Stone, IAEA, INDC(NDS)-0833, 2021). A site's number counts its element's sites in the structure's order.", "Spin–orbit coupling is left out, which can move the gradients at and beside Np. In our tests it moved some heavy elements' by next to nothing, and Bi's in Bi₂Se₃ by over half.", "The gradients are those of the magnetic state, whose order, uneven filling of the orbitals or slight distortion can give a site a gradient or an asymmetry that the structure's symmetry forbids. Where it makes a site's atoms differ, the largest is given. An NQR line leaves out the hyperfine field of that order, which would split it.", "The remaining notes are on the crystal's structure and ground state.", "The ground state's moments on neptunium are the spins alone, without the orbital moments that spin–orbit coupling brings. The real moments on neptunium, and their order, may be quite different, or they may vanish.", "r²SCAN+U can choose the wrong magnetic order, or give one to a crystal that really has none."], "caution": "The crystal's structure or ground state is in some doubt; see the notes after the results.", "values": {"sites": {"Rb1": {"Vzz_1e21_V_per_m2": 6.59, "asymmetry": 0.0, "Vzz_axis": "along c", "isotope": "87Rb", "quadrupole_coupling_size_MHz": 21.3, "highest_NQR_line_MHz": 10.6}, "Rb2": {"Vzz_1e21_V_per_m2": -2.59, "asymmetry": 0.0, "Vzz_axis": "along c", "isotope": "87Rb", "quadrupole_coupling_size_MHz": 8.37, "highest_NQR_line_MHz": 4.18}, "Np": {"Vzz_1e21_V_per_m2": null}, "F": {"Vzz_1e21_V_per_m2": 7.08, "asymmetry": 0.21}}}, "structure": {"cell": {"a": 6.165, "c": 12.08}, "sites": [["Rb", "2a", 0, 0, 0], ["Rb", "4d", 0, 0.5, 0.25], ["Np", "2b", 0, 0, 0.5], ["F", "16m", 0.2058, 0.2058, 0.3957]], "relaxed_in": "r²SCAN+U (U = 1 eV on Np)", "starting_structure": "a calculated one from the Alexandria database"}, "ground_state": {"method": "r²SCAN+U", "program": "dft", "energy_above_hull_meV_per_atom": 0, "magnetic_order": "ferromagnetic", "kind_of_order_is_decided_in_this_method": false}, "notes_on_the_results": {"notes": ["In 10²¹ V/m², Vzz comes out as −18.7 (asymmetry 0.00) at Np. That isn't given as a value, since the f shell may be partly filled, and this calculation can't be relied on for which of its orbitals are filled.", "The remaining notes are on the crystal's structure and ground state.", "The magnetic order is undecided, since the lowest states are too close to rank with confidence.", "The electrons with a U may settle in several states, and this is the lowest that a search found in this cell."]}, "run_times": {"this_property": ["r²SCAN+U single point with electric field gradients (12 atoms, 200 k-points, spin-polarised): 54 s on 4 vCPUs (Intel Xeon)."]}}